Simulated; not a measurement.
{"material": "amorphous Al₂Zr₂O₇ on GaN", "family": "amorphous insulators on GaN and silicon carbide", "design": {"channel": "GaN", "host": "Zr", "guest": "Al", "share": 0.5, "nitrogen": 0}, "what": "band alignment of amorphous Al₂Zr₂O₇ on GaN(0001)", "method": "The line-up is the mean of 10 stacks in r²SCAN, and the insulator's edges are the median of 6 vibrating cells in dielectric-dependent PBE0. All were quenched with the learned potential PET-MAD. The channel's edges are HSE06's, with spin–orbit coupling. The code is our DFT code, but for the channel's lattice and spin–orbit shift and the permittivity, which are VASP's. The interfaces are abrupt, with no interlayer. A stack has a gap if r²SCAN gives it over 0.3 eV at its one k-point. The others are averaged in, and the barriers are unsound if they are the majority. The optical permittivity is from r²SCAN in VASP.", "check_against_measurements": {"summary": "Barriers for holes were compared with 18 photoemission values from three groups, mostly of simple oxides on GaN. A change of insulator within one group's values was 0.63 eV off, against 1.03 eV for predicting no change, but among the metal oxides alone it was hardly better than predicting no change. Barriers for electrons failed the same check (1.6 eV off, no better than no change), and oxynitrides, the interface's own dipole and the other properties are unchecked.", "properties": {"barrier for holes": {"bar": "missed, with an error in a change of 0.63 eV, where 0.5 was allowed and predicting no change gives 1.03", "least_change_taken_as_resolved": "0.65 eV"}}, "failed": {"barrier for electrons": "an error in a change of 1.63 eV, against a bar of 0.50 and 1.60 for predicting no change"}}, "known_limit": "Against 12 measured cases on GaN and SiC, ten of this method's conduction edges were within about 0.8 eV, as often high as low. MgO's was about 3 eV too low, and that of an oxide of Al and Ti 1.5 eV too high. So a change in the barrier for electrons between insulators was no better than predicting none.", "caveats": ["By our own rule, a cell is partly crystallised if its cations' strongest Bragg peak is over half a perfect crystal's. Glassy ones have 0.15 to 0.4 of it, and some lie between.", "The hybrid's gaps of these glasses can miss those of real films by about 2 eV either way. Silica's is 9.9 eV against a measured 8.9 (Afanas'ev and Stesmans, 2000), and MgO's barriers on GaN are 2.3 eV for holes and 0.1 for electrons, against a measured 1.2 and 2.8 (Supardan and colleagues, 2019)."], "against_photoemission": "This very pair wasn't compared. In the check's Al₂O₃ on GaN, the insulator's conduction edge over the channel's valence edge is 0.13 eV above the median of 3 series of measurements (whose values span 0.8 eV), and the barrier for holes is within 0.1 eV of the median of 2 series of measurements (whose values span 0.8 eV). In the check's Al₀.₆₄Ti₀.₃₆O₁.₆₈ on GaN, the insulator's conduction edge over the channel's valence edge is 1.55 eV above one group's measured value, and the barrier for holes is 0.66 eV above one group's measured value. In the check's ZrO₂ on GaN, the insulator's conduction edge over the channel's valence edge is 0.32 eV below one group's measured value, and the barrier for holes is 0.75 eV above one group's measured value. This design may miss by another amount.", "percent_of_stacks_with_a_gap": 100.0, "channel_gap_ev": 3.154, "values": {"electron_barrier_ev": 1.884, "hole_barrier_ev": 1.295, "insulator_gap_ev": 6.333, "density_g_cm3": 4.207, "optical_permittivity": 3.596}, "standard_errors_of_sampling": {"electron_barrier_ev": 0.102, "hole_barrier_ev": 0.075, "insulator_gap_ev": 0.062, "density_g_cm3": 0.048, "optical_permittivity": 0.042}, "partly_crystallised_but_counted_with_the_rest": {"stacks": "0 of 10", "cells_of_the_glass": "0 of 6"}, "definitions": "The barrier for holes is the channel's valence edge less the insulator's, and that for electrons is the insulator's conduction edge less the channel's. By our own rule, the glass's valence edge passes over one filled level for every 20 anions, which in oxides usually puts it 0.2 to 0.7 eV under the highest, and with nitrogen can put it further. Its conduction edge passes over up to as many empty levels that are spread over fewer than ten atoms.", "run_times": ["r²SCAN and HSE06 on the channel's crystal in our DFT code (4 atoms): 11 s on 16 vCPUs (Intel Xeon).", "melt, quench and vibrations of the glass with PET-MAD, 6 runs (110 atoms): 1,083 to 4,447 s each on 4 vCPUs (AMD EPYC, Intel Xeon).", "r²SCAN relaxation of the glass in our DFT code, 6 runs (110 atoms): 102 to 348 s each on 16 vCPUs (AMD EPYC, Intel Xeon).", "levels of the glass in our DFT code, once with HSE06 and twice with dielectric-dependent PBE0, 6 runs (110 atoms): 188 to 1,112 s each on 16 vCPUs (AMD EPYC, Intel Xeon).", "melt and quench of the insulator on the channel with PET-MAD, 10 runs (287 atoms): 659 to 1,828 s each on 16 vCPUs (AMD EPYC, Intel Xeon).", "r²SCAN relaxation of the stack in our DFT code, 10 runs (377 atoms): 297 to 1,353 s each on 16 vCPUs (AMD EPYC, Intel Xeon)."]}